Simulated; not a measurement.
{"formula": "K2TeS3", "space_group": "P2_1/c", "property": "lattice thermal conductivity", "of": {"temperature_K": 600}, "method": {"name": "the phonons' Boltzmann equation with three-phonon, four-phonon and isotope scattering, and wave-like tunnelling between branches, on forces from r²SCAN+rVV10", "program": "The DFT code, phono3py 4.13 and FourPhonon 1.3, with our own scripts for the force constants", "known_error": "In our tests near 300 K, some in PBEsol, crystals that were too anharmonic for this method or had imaginary modes came out at 0.3 to 4 times the measured value."}, "notes": ["An element's sites are numbered in the order in which the structure lists them.", "Wavevectors q are in the reciprocal axes of the conventional cell.", "The values leave out spin–orbit coupling.", "The remaining notes are on the crystal's structure and ground state.", "The gap in r²SCAN+rVV10 is typically 20 to 30% too narrow, by our tests."], "caution": "Some of these results are doubtful; see the notes after them.", "values": {"conductivity_W_per_m_K": null}, "structure": {"cell": {"a": 6.31, "b": 8.932, "c": 14.576, "beta": 115.59}, "sites": [["K", "4e", 0.0088, 0.1064, 0.2468], ["K", "4e", 0.3367, 0.6306, 0.584], ["Te", "4e", 0.285, 0.1741, 0.5795], ["S", "4e", 0.0762, 0.6351, 0.913], ["S", "4e", 0.1849, 0.1646, 0.9379], ["S", "4e", 0.4793, 0.1612, 0.2184]], "relaxed_in": "r²SCAN+rVV10", "starting_structure": "a measured one from the Crystallography Open Database"}, "ground_state": {"method": "r²SCAN+rVV10", "program": "dft", "energy_above_hull_meV_per_atom": 0, "magnetic_order": "none"}, "notes_on_the_results": {"notes": ["The conductivity isn't settled, since in displacements as large as thermal motion's at 600 K the cubic forces are 34.4% of the harmonic ones, and we trust force constants of the lattice at rest only up to 30%. The fitted force constants give no imaginary phonon.", "Its phonons' widths are on average 10.7% of their frequencies, where we trust this perturbation theory only up to 8%. The solution itself came to 0.51 W/(m K), as a mean over directions. That and the figures below may be far off, and count as no values. In our tests, crystals that were too anharmonic mostly came out at 0.4 to 0.9 times their measured conductivities, but CuI at 4 times. The force constants were fitted to the forces in 70 randomly displaced supercells, with Born charges found by perturbation theory with r²SCAN.", "By direction, the solution came to 0.62 W/(m K) along a, 0.40 along b and 0.55 along c, and its principal values are 0.40, 0.49 and 0.63. The lowest lies along b.", "The heat capacity is 1.32 MJ/(m³ K). In displacements as large as classical thermal motion's, the cubic forces are 34% of the harmonic ones. The strongest bonds set that figure, which says little of a loosely held atom. Over all the modes, most of which carry little heat, the phonons' widths are on average 10.7% of their frequencies. Four-phonon collisions make 20% of the scattering of those that carry the heat.", "Half of the heat is carried by phonons below 27 cm⁻¹, and nine tenths below 89, in a spectrum that reaches 375 and whose widest gap runs from 225 to 330. Half is carried by free paths of over 5.4 nm, in modes that hold 1.0% of the heat capacity. Half is carried by phonons that are faster than 1.4 km/s, and half by those that live longer than 3.2 ps. These medians follow whichever modes still carry the heat, so more scattering can raise them.", "By frequency, in steps of 20 cm⁻¹ from zero, the shares of the heat are 29, 39, 11, 7, 6, 2 and 2%, with 3% above 140. By branch, counted from the lowest at each wavevector, the first 6 carry 27, 19, 16, 6, 2 and 2%, and the other 66 together 29%.", "These are the 8 modes with the largest shares of the heat on this mesh of 315 wavevectors, each with its number of equivalent wavevectors, its frequency, speed and lifetime, and their joint share: branch 1 at q = (0, 0, 1/5), ×2, 8 cm⁻¹, 1.6 km/s, 72 ps, 3.9%; branch 2 at q = (0, 1/7, 1/5), ×4, 11 cm⁻¹, 1.4 km/s, 24 ps, 1.9%; branch 1 at q = (0, 1/7, 1/5), ×4, 11 cm⁻¹, 1.3 km/s, 26 ps, 1.8%; branch 3 at q = (1/9, 1/7, 0), ×4, 24 cm⁻¹, 2.8 km/s, 5.5 ps, 1.8%; branch 1 at q = (1/9, 1/7, 0), ×4, 14 cm⁻¹, 1.9 km/s, 12 ps, 1.8%; branch 1 at q = (1/9, 1/7, −1/5), ×4, 13 cm⁻¹, 1.8 km/s, 13 ps, 1.7%; branch 1 at q = (0, 1/7, 0), ×2, 7 cm⁻¹, 1.3 km/s, 43 ps, 1.7%; branch 2 at q = (1/9, 0, −1/5), ×2, 12 cm⁻¹, 2.2 km/s, 13 ps, 1.6%. The modes nearest Γ also stand for the longer waves that the mesh misses, so their shares, and those of the lowest frequencies, depend on the mesh. The four-phonon rates are sampled at random, so the lifetime and share of a mode that is scattered mostly that way can be far off.", "It would be 14% higher without four-phonon scattering, the same with one isotope of each element, and the same by relaxation times, which treat every collision as resisting the flow. Tunnelling between modes gives 47% of it, or 0.24 W/(m K), which is left out of the shares of the heat above. Our own correction for the longest sound waves, which phono3py's mesh samples poorly, gives 7% of the conductivity. In grains of 100 nm, whose walls scatter every phonon, it is 0.48 W/(m K), or 94% as much. That includes 0.24 W/(m K) of tunnelling, which was calculated again with the walls' scattering added to the modes' widths. Of the heat in those grains, tunnelling aside, half is carried below 30 cm⁻¹ and nine tenths below 93, and the lowest three branches carry 57%. With tunnelling, the conductivity within such a grain is 0.60 W/(m K) along a, 0.38 along b and 0.51 along c. Tunnelling isn't calculated again for the mean values without four-phonon scattering and with one isotope of each element, but is held at 0.24 W/(m K).", "By the fitted force constants, the lowest optical mode at Γ is 29 cm⁻¹, moving the atoms mostly along a, with 44% of its kinetic energy on Te, 33% on S (15% on S3 and 12% on S1) and 24% on K (16% on K1); and the lowest mode of the waves that double the cell, at q = (0, 0, 1/2), is 19 cm⁻¹, moving the atoms mostly along a, with 42% of its kinetic energy on Te, 32% on S (12% on S3 and 11% on S1) and 26% on K (14% on K1 and 12% on K2). Under 40 cm⁻¹ the fit can be off by tens of cm⁻¹, and can hide a weak instability. A mode can be low because its atoms are heavy, so these shares needn't show which atom is held most loosely.", "At 600 K its phonons are strongly damped. Heat then also shifts their frequencies, which is left out, and can change the value by a third or more.", "A separate calculation of its harmonic spectrum, by frozen waves, found no imaginary mode at its own wavevectors."]}, "run_times": {"this_property": ["Drawing of randomly displaced supercells: 2 s on 4 vCPUs (Intel Xeon).", "r²SCAN+rVV10 single point, 74 runs: from 11 s (72 atoms, 3 k-points) to 64 s (120 atoms, 2×2×2 k-mesh) on 16 vCPUs (AMD EPYC), summing to 30 min.", "r²SCAN DFPT permittivity and Born charges with their ground state (24 atoms, 24 k-points, further k-points of its own for the field's response): 31 s on 16 vCPUs (AMD EPYC).", "phono3py and FourPhonon, phonon Boltzmann transport with three-phonon scattering and randomly sampled four-phonon processes, after a fit of force constants to given forces (24 atoms, 315 three-phonon q-points): 7.7 min on 16 vCPUs (AMD EPYC).", "Together these used 10 vCPU-hours."]}}